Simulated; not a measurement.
{"material": "amorphous Ta₄₄Si₃₇Hf₁₉ oxide", "nominal_atomic_percent": {"Hf": 5.9, "O": 68.94, "Si": 11.49, "Ta": 13.66}, "how_its_cells_were_made": "The learned potential PET-MAD-S 1.6 cooled 6 melts of about 102 atoms (starting temperature 4400 to 4500 K) at 97 to 99 K/ps, with its pressure corrected to DFT's, to 45% of their starting temperature, and then to 300 K in a few ps. VASP, in r²SCAN+rVV10 without spin, then relaxed each glass's atoms and volume at 0 K. Springs kept the hot anions from pairing. So fast a quench leaves more disorder than a real glass has, and the composition may really crystallise or unmix.", "cell": "Number 6 of 6. One cell's values scatter about the glass's.", "atoms_in_the_cell": {"Hf": 6, "O": 69, "Si": 11, "Ta": 14}, "structure": {"method": "A learned potential's quench, last relaxed in r²SCAN+rVV10 by our DFT code.", "cubic_cell_side_angstrom": 10.982, "positions_angstrom": {"Hf": [[1.35, 2.85, 6.52], [0.06, 10.61, 6.93], [9.45, 9.11, 3.67], [1.32, 10.95, 4.21], [8.65, 7.24, 0.57], [4.92, 0.39, 2.72]], "O": [[8.44, 8.25, 2.17], [1.13, 1.14, 7.92], [7.98, 6.43, 7.39], [8.01, 2.16, 7.6], [8.27, 8.02, 4.97], [5.77, 3.97, 9.1], [3.07, 3.96, 0.82], [5.4, 1.37, 8.99], [4.5, 2.04, 1.78], [10.57, 7.16, 0.32], [8.23, 0.15, 9.35], [2.82, 6.82, 7.32], [7.11, 6.52, 10.29], [10.75, 4.32, 2.31], [1.7, 7.49, 9.77], [10.44, 6.48, 8.72], [3.37, 0.12, 9.58], [3.01, 3.25, 8.32], [3.46, 5.43, 9.61], [8.98, 5.52, 3.69], [0.85, 8.7, 7.14], [6.83, 0.7, 2.58], [0.53, 9.57, 2.7], [9.12, 10.86, 6.95], [4.88, 7.07, 2.44], [2.38, 7.79, 1.95], [10.13, 5.96, 5.9], [8.58, 2.53, 2.85], [9.47, 0.2, 2.97], [5.6, 8.33, 4.56], [2.41, 10.48, 6.06], [4.02, 6.21, 4.86], [0.81, 5.03, 10.36], [0.25, 3.73, 5.06], [4.06, 1.21, 6.83], [5.91, 3.16, 6.38], [10.97, 7.29, 3.49], [5.31, 7.01, 8.35], [6.49, 5.91, 4.41], [1.21, 10.71, 0.37], [4.14, 4.22, 3.21], [5.64, 4.35, 0.92], [4.33, 9.65, 1.93], [8.48, 5.21, 0.91], [3.29, 0.59, 4.11], [0.1, 3.86, 7.73], [10.29, 2.03, 0.67], [7.23, 8.76, 7.1], [10.76, 10.32, 9.12], [4.15, 7.82, 10.97], [2.18, 8.53, 4.48], [5.45, 0.1, 4.75], [2.91, 3.78, 5.59], [6.54, 0.07, 7.16], [8.59, 8.55, 9.76], [9.56, 10.24, 0.48], [0.57, 1.23, 5.55], [10.76, 9.84, 5.08], [8.32, 4.24, 6.18], [4.63, 9.69, 6.44], [5.91, 9.38, 9.26], [3.34, 9.06, 8.29], [1.01, 1.22, 2.72], [1.61, 2.21, 10.32], [1.84, 5.49, 3.82], [7.92, 10.41, 4.45], [7.84, 2.93, 0.15], [8.53, 4.5, 9.12], [7.79, 1.83, 4.99]], "Si": [[5.24, 6.85, 4.01], [3.21, 4.84, 4.4], [0.4, 6.61, 10.04], [9.31, 10.05, 9.9], [1.33, 8.14, 3.12], [7.97, 0.56, 7.81], [8.08, 1.02, 3.57], [4.41, 3.65, 1.71], [3.96, 0.12, 5.6], [3.95, 8.11, 1.57], [7.51, 2.84, 6.2]], "Ta": [[2.51, 8.43, 6.5], [4.84, 10.53, 8.36], [7.02, 7.63, 8.6], [10.82, 0.43, 1.48], [8.2, 6.14, 5.25], [4.85, 2.78, 7.92], [7.01, 4.45, 10.5], [1.59, 0.49, 9.68], [6.62, 9.58, 5.55], [3.54, 7.27, 9.22], [2.33, 4.0, 10.11], [10.93, 5.2, 4.02], [9.64, 5.08, 7.75], [9.27, 3.45, 1.46]]}}, "density": {"method": "The volume that VASP's r²SCAN+rVV10 gave after the learned potential's quench.", "known_error": "It was 4% from the measured density (root mean square) in 45 oxide glasses and dense films.", "g_per_cm3": 6.29}, "thermal_conductivity": {"method": "Calculated by the harmonic theory of Allen and Feldman, in r²SCAN+rVV10 without spin, by our plane-wave PAW DFT code. That relaxed the cell's atoms again at its volume, to 0.003 eV/Å, and found its force constants by perturbation theory, at 500 eV and Γ. They were interpolated to 4×4×4 wavevectors, with the long-ranged forces of the Born charges. A mode's diffusivity sums its couplings to the others by the heat flux, and we gave that sum's delta function a Gaussian's standard deviation of 1.3 meV, which is four spacings of the lower half of the modes. The modes have Bose–Einstein statistics, and the structure is frozen at every temperature. Anharmonicity, the long free paths of sound waves, any electrons' heat and a film's interfaces are left out.", "known_error": "It usually reads low, and it failed its check on films. For about 55 bulk oxide glasses at room temperature, it gave a median 0.8 of the measured value, and 0.65 to 1.1 for eight in ten. About a quarter of those were measured as diffusivities, which we multiplied by our own heat capacities. For 19 oxide and nitride films the median was 0.8 too, but that range was 0.5 to 1.6, and it predicted the changes between one laboratory's films no better than assuming none. In–Zn and In–Ga–Zn oxides read 0.45 to 0.75, and no oxide of Hf or Zr could be checked. Other temperatures are nearly unchecked, and the cold values can be much lower still, as Si₃N₄'s was at 100 K.", "at_300_k_w_per_m_k": 0.618, "along_x_y_and_z_at_300_k_w_per_m_k": [0.635, 0.614, 0.604], "by_temperature_w_per_m_k": {"100 K": 0.315, "150 K": 0.423, "200 K": 0.504, "250 K": 0.568, "300 K": 0.618, "400 K": 0.688, "500 K": 0.731, "600 K": 0.759}}, "dielectric_response": {"method": "Perturbation theory in r²SCAN+rVV10 by our DFT code, on a shifted 2×2×2 mesh, with the ions' part from the harmonic modes at Γ. One soft mode can dominate that part in a cell.", "known_error": "These weren't themselves checked against measurements. In 356 oxide cells both constants were a median 2% above those of a method in VASP, whose static constant erred by about 25% against measured oxides. That one was 1.6 to 1.8 times too high for five of nine films with much La or Zr, and only 0.4 to 0.6 of the four highest measured constants, those of Nb₂O₅, SrTa₂O₆, LaLuO₃ and a bismuth borate.", "electronic_dielectric_constant": 3.61, "static_dielectric_constant": 12.7, "mean_born_charges_e": {"Hf": 4.8, "O": -2.2, "Si": 3.81, "Ta": 5.81}}, "run_times": ["r²SCAN+rVV10 relaxation, perturbation theory with a field and Allen–Feldman sums in our DFT code (100 atoms): 578 s on 16 vCPUs (AMD EPYC)."]}